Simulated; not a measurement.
{"formula": "Cr2NiRh2", "space_group": "C2/m", "property": "altermagnetism and spin splitting", "method": {"name": "r²SCAN", "program": "dft", "known_error": "Its classing of a given order agreed with a second analysis for all 137 antiferromagnets in our tests, so it is as sure as the calculated order and structure."}, "notes": ["The remaining notes are on the crystal's structure and ground state.", "r²SCAN puts the magnetic metals Cr, Fe and Co too low in energy beside many of their compounds, so one that has been made can seem unstable, most of all where that element is among its competing phases.", "r²SCAN can give a metal moments that are too large, or that the real one lacks, and can choose the wrong order.", "r²SCAN's large moments on Cr made several metals' volumes over 5% too large in our tests."], "values": {"is_altermagnet": false, "largest_spin_moment_within_a_sphere_μB": 2.67}, "structure": {"cell": {"a": 8.262, "b": 3.73, "c": 5.873, "beta": 134.45}, "sites": [["Cr", "4i", 0.2059, 0, 0.612], ["Ni", "2a", 0, 0, 0], ["Rh", "4i", 0.4061, 0, 0.2003]], "relaxed_in": "r²SCAN", "starting_structure": "a calculated one from the Alexandria database"}, "ground_state": {"method": "r²SCAN", "program": "dft", "energy_above_hull_meV_per_atom": 87, "magnetic_order": "antiferromagnetic"}, "notes_on_the_results": {"notes": ["In the calculated order, spins are opposed in all of the Cr–Cr pairs at 2.66 Å and in all at 3.66 Å. The real crystal's pattern can be another.", "It isn't an altermagnet, since an inversion takes one spin's atoms to the other's, which makes the two spins' bands the same at every k-point. None of the orders that were searched is one."]}}